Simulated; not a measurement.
{"series": "Core levels after a step on bare monoclinic HfO₂(-111): MCl₄ dissociates at its bond to Cl", "what_changes": "the central atom M", "about": "These values are gathered from the members' own records, and the series may have further members that aren't given here. A pair of members is compared in the methods that have both. The methods disagree on it if two put it in opposite orders, each by more than any stated margin, and it's otherwise too close to tell if one is within that margin. Signs are counted likewise. A percentage is null where the mean size is within the margin. Agreement between methods doesn't show that they're right.", "quantities": [{"quantity": "Cl 2p3/2 binding energy from the clean face's vacuum level, in eV", "methods_and_checks": ["Plane-wave PAW DFT in VASP 6.6.1, as the difference of total energies with and without a core hole, corrected on a surface for the hole's periodic images. Each functional takes the same structure, which r²SCAN+rVV10 in our DFT code relaxed, mostly from a learned potential's proposal. Each element's binding energies are tied to one measured line, so the functionals' agreement on their size shows little, and it's their changes between members that test them. The runs have a frozen core, and on our test molecules r²SCAN's 2p shifts of Al, Si, P and S were on average 6 to 7% larger than all-electron PySCF's, by up to 0.6 eV, and some metals' were off by as large a share or more. A small shift whose initial- and final-state parts nearly cancel can be off by a larger one. A member with unlike atoms of an element gives the sort that its note names. Unless the quantity names an element, that atom can be of another element from one member to the next, as the one that binds comes first. Outside metals each face has its own zero, its vacuum level, so a change of binding energy between faces includes that of their potentials, and spectra wouldn't show it as it stands. Members can differ in their site and coverage, and their own records have the known errors."], "members": [{"member": "Hf", "note": "2p3/2 of Cl in Cl3Hf, bonded to Hf, and to Hf of the surface; its own record has a doubt; its sort is unchecked against measurements", "r²SCAN": 203.94, "HSE06": 203.98, "PBEsol": 203.97}, {"member": "Si", "note": "2p3/2 of Cl, bonded to 2 Hf of the surface; its sort is unchecked against measurements", "r²SCAN": 203.41, "HSE06": 203.4, "PBEsol": 203.47}, {"member": "Zr", "note": "2p3/2 of Cl, bonded to 2 Hf of the surface; its sort is unchecked against measurements", "r²SCAN": 203.42, "HSE06": 203.41, "PBEsol": 203.47}], "agreement": {"margin": 0.1, "all methods": {"on_each_member's_sign": {"agree": 3, "disagree": 0}, "on_each_pair's_order": {"agree": 2, "disagree": 0, "too_close_to_tell": 1}}, "HSE06 against r²SCAN": {"on_each_member's_sign": {"agree": 3, "disagree": 0}, "on_each_pair's_order": {"agree": 2, "disagree": 0, "too_close_to_tell": 1}, "mean_difference": 0.00667, "mean_absolute_difference_as_percent_of_the_mean_size": 0.0, "mean_absolute_difference_in_changes_between_members_as_percent_of_their_mean_size": 9.4}, "PBEsol against r²SCAN": {"on_each_member's_sign": {"agree": 3, "disagree": 0}, "on_each_pair's_order": {"agree": 2, "disagree": 0, "too_close_to_tell": 1}, "mean_difference": 0.0467, "mean_absolute_difference_as_percent_of_the_mean_size": 0.0, "mean_absolute_difference_in_changes_between_members_as_percent_of_their_mean_size": 5.7}}}, {"quantity": "shift from the substrate's own line, of a surface atom that the species has changed, in eV", "methods_and_checks": ["Plane-wave PAW DFT in VASP 6.6.1, as the difference of total energies with and without a core hole, corrected on a surface for the hole's periodic images. Each functional takes the same structure, which r²SCAN+rVV10 in our DFT code relaxed, mostly from a learned potential's proposal. Each element's binding energies are tied to one measured line, so the functionals' agreement on their size shows little, and it's their changes between members that test them. The runs have a frozen core, and on our test molecules r²SCAN's 2p shifts of Al, Si, P and S were on average 6 to 7% larger than all-electron PySCF's, by up to 0.6 eV, and some metals' were off by as large a share or more. A small shift whose initial- and final-state parts nearly cancel can be off by a larger one. A member with unlike atoms of an element gives the sort that its note names. Unless the quantity names an element, that atom can be of another element from one member to the next, as the one that binds comes first. Outside metals each face has its own zero, its vacuum level, so a change of binding energy between faces includes that of their potentials, and spectra wouldn't show it as it stands. Members can differ in their site and coverage, and their own records have the known errors."], "members": [{"member": "Hf", "note": "4f7/2 of surface Hf bonded to 6 O, and to Cl of the species; its own record has a doubt; its sort is unchecked against measurements", "r²SCAN": 0.09, "HSE06": 0.11, "PBEsol": 0.07}, {"member": "Si", "note": "4f7/2 of surface Hf bonded to 6 O, and to Cl of the species; its sort is unchecked against measurements", "r²SCAN": 0.09, "HSE06": 0.09, "PBEsol": 0.07}, {"member": "Zr", "note": "1s of surface O bonded to 2 Hf, and to Zr of the species; its sort is unchecked against measurements", "r²SCAN": 0.26, "HSE06": 0.27, "PBEsol": 0.21}], "agreement": {"margin": 0.1, "all methods": {"on_each_member's_sign": {"agree": 1, "disagree": 0, "too_close_to_tell": 2}, "on_each_pair's_order": {"agree": 2, "disagree": 0, "too_close_to_tell": 1}}, "HSE06 against r²SCAN": {"on_each_member's_sign": {"agree": 1, "disagree": 0, "too_close_to_tell": 2}, "on_each_pair's_order": {"agree": 2, "disagree": 0, "too_close_to_tell": 1}, "mean_difference": 0.01, "mean_absolute_difference_as_percent_of_the_mean_size": 6.8, "mean_absolute_difference_in_changes_between_members_as_percent_of_their_mean_size": 11.8}, "PBEsol against r²SCAN": {"on_each_member's_sign": {"agree": 1, "disagree": 0, "too_close_to_tell": 2}, "on_each_pair's_order": {"agree": 2, "disagree": 0, "too_close_to_tell": 1}, "mean_difference": -0.03, "mean_absolute_difference_as_percent_of_the_mean_size": 20.5, "mean_absolute_difference_in_changes_between_members_as_percent_of_their_mean_size": 17.6}}}]}